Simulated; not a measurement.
{"formula": "SrAg2F8", "space_group": "I422", "property": "piezoelectric response", "method": {"name": "r²SCAN, from the Berry phases and stresses of strained cells, the Born charges and the vibrations at Γ, at 0 K", "program": "dft", "known_error": "In our tests of r²SCAN on three crystals like wurtzite, d₃₃ was 2 to 20% from the measured one, and a soft crystal's coefficients, or those whose electrons' and atoms' parts largely cancel, can be much further off."}, "notes": ["The coefficients are the independent ones of one domain, in Voigt's notation, with x along a and y in the plane of a and b. e is for a held strain, and d for a free crystal.", "The remaining notes are on the crystal's structure and ground state.", "In our tests on oxides and fluorides of Cu or Ag that is beyond divalent, the gap in r²SCAN was typically 45 to 65% narrower than HSE06's, which may itself be too wide."], "caution": "Some of these results are doubtful; see the notes after them.", "structure": {"cell": {"a": 5.58, "c": 11.258}, "sites": [["Ag", "4d", 0, 0.5, 0.25], ["Sr", "2a", 0, 0, 0], ["F", "16k", 0.1705, 0.3194, 0.8684]], "relaxed_in": "r²SCAN", "starting_structure": "a calculated one, made by putting other elements into a structure from the Materials Project or the Crystallography Open Database and relaxing it with the learned potential PET-OMat"}, "values": {"largest_longitudinal_e_C_per_m2": 0.0, "largest_longitudinal_d_pC_per_N": 0.0, "largest_shear_d_pC_per_N": null, "size_of_hydrostatic_d_pC_per_N": 0.0, "largest_longitudinal_g_mV_m_per_N": 0.0, "largest_thickness_coupling_k2_percent": 0.0, "largest_shear_thickness_coupling_k2_percent": 0.1, "largest_clamped_film_e31f_C_per_m2": 0.04, "largest_harvesting_figure_GPa": 0.0, "e_C_per_m2": {"e14": -0.03}, "d_pC_per_N": null, "elastic_constants_GPa": {"C11": 37.6, "C12": 29.2, "C13": 25.0, "C33": 63.2, "C44": 12.8, "C66": 18.7}}, "ground_state": {"method": "r²SCAN", "program": "dft", "energy_above_hull_meV_per_atom": 0, "magnetic_order": "none"}, "notes_on_the_results": {"notes": ["Strain coefficient, for a free crystal, as calculated but too unsure to count: d₁₄ = −2.7 pC/N.", "Its symmetry allows a shear response alone, and no longitudinal one. Of e₁₄, −0.10 comes from the electrons with the atoms held, and +0.07 from the atoms' shifts, to which the vibration at 103 cm⁻¹ (64% Ag and 31% F, by kinetic energy) gives +0.14.", "A plate's most nearly longitudinal thickness vibration has a coupling k² of under 0.1%, however the plate is cut. A shear thickness vibration's k² is up to 0.1%, with the normal along (x, y, z) = (0.56, 0.56, 0.60).", "In a film that its substrate holds in the plane, the transverse coefficient e₃₁,f, which is the charge on its faces for a stretch in the plane, is up to 0.04 C/m² in size, with the film's normal along (x, y, z) = (0.43, 0.88, 0.20). The harvesting figure e₃₁,f²/ε is under 0.1 GPa.", "The strain coefficients d are too unsure to count one by one, since together they would change by more than a quarter with C₁₁, C₂₂, … C₆₆ each 1 GPa stiffer and the vibrations stiffer by their likely error. Most of that change comes from the vibrations, the lowest of which is at 39 cm⁻¹. So stiffened, the largest shear coefficient would be 1.9 pC/N. The crystal isn't polar, so an equal pressure on all sides gives no polarisation.", "No total e here reaches 0.1 C/m², and two programs' values can differ by 0.02 C/m², so e and the figures that follow from it are rough.", "Those oversensitive figures came out as follows: the largest shear coefficient 2.7 pC/N."]}, "run_times": {"this_property": ["r²SCAN DFPT Γ-point phonons, permittivity and Born charges with their ground state (11 atoms, 5×5×5 k-mesh, 6×6×6 k-mesh for the field's response in a reduced basis): 4.6 min on 16 vCPUs (Intel Xeon).", "r²SCAN single point with Berry-phase polarisation, 5 runs (11 atoms, 5×5×5 k-mesh): 17 to 33 s each on 4 vCPUs (AMD EPYC), summing to 2.0 min.", "Together these used 81 vCPU-minutes."]}}